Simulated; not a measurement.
{"formula": "Bi12SnO20", "space_group": "I23", "property": "refractive index and optical absorption", "method": {"name": "r²SCAN with spin–orbit coupling, by independent particles, with the shift that would give HSE06's gap without the coupling, and without excitons, local fields or phonons", "program": "dft", "known_error": "In our tests it missed 15 measured gaps of compounds of Tl, Pb or Bi by 0.4 eV on average, mostly too low, and eight refractive indices were 4% too high."}, "notes": ["Each transition is smeared by 0.1 eV, which limits how well an onset is placed.", "The remaining notes are on the crystal's structure and ground state.", "With spin–orbit coupling a gap in r²SCAN is usually too narrow, so it needn't be nearer the real one than the gap without."], "caution": "The crystal's structure or ground state is in some doubt; see the notes after the results.", "values": {"refractive_index_at_long_wavelengths": 2.38, "electronic_permittivity": 5.66, "refractive_index_at_589_nm": 2.5, "abbe_number": 14, "onset_of_direct_absorption_at_1_per_μm_eV": 3.49, "onset_above_band_gap_eV": 0.26, "onset_of_direct_absorption_at_10_per_μm_eV": 3.74, "direct_absorption_at_589_nm_per_μm": 0, "efficiency_of_an_ideal_solar_cell_0.5_μm_thick_by_direct_absorption_percent": 1.2}, "structure": {"cell": {"a": 10.26}, "sites": [["Bi", "24f", 0.0153, 0.1767, 0.3198], ["Sn", "2a", 0, 0, 0], ["O", "8c", 0.1888, 0.1888, 0.1888], ["O", "8c", 0.3894, 0.3894, 0.3894], ["O", "24f", 0.0119, 0.3661, 0.7455]], "relaxed_in": "r²SCAN", "starting_structure": "a calculated one from the Materials Cloud three-dimensional crystals database, as copied in the data set Massive Atomic Diversity"}, "ground_state": {"method": "r²SCAN", "program": "dft", "energy_above_hull_meV_per_atom": 16, "magnetic_order": "none"}, "notes_on_the_results": {"notes": ["Every transition is moved up by 0.71 eV, which without the coupling would make the least direct gap 3.97 eV, as in HSE06. The coupling narrows r²SCAN's least direct gap by 0.48 eV, to 2.78 eV, which the shift makes 3.49 eV. It narrows r²SCAN's band gap by 0.29 eV, and the same change turns the 3.51 eV in HSE06 into 3.23 eV.", "Up to 10 eV, the mean ε₂, smoothed, has a peak of 7.2 at 5.6 eV.", "Without the coupling, by the same functional and shift, absorption would reach 1 per μm at 3.97 eV, which is 0.46 eV above its band gap of 3.51 eV; the index at 589 nm would be 2.43; the Abbe number would be 17.9; a film's efficiency would be 0.0%.", "The remaining notes are on the crystal's structure and ground state.", "The ground state's band edges weren't searched for again with spin–orbit coupling, so its gap with that may be too wide.", "Without spin–orbit coupling, a wide gap in r²SCAN of an oxide of Bi is typically within about 10% of the measured edge of absorption."]}, "run_times": {"this_property": ["r²SCAN single point (33 atoms, 5×5×5 k-mesh): 14 s on 16 vCPUs (AMD EPYC).", "HSE06 single point with band energies (33 atoms, 3×3×3 k-mesh, bands at 1 k-point): 68 s on 16 vCPUs (AMD EPYC).", "r²SCAN+SOC single point with band energies (33 atoms, 3×3×3 k-mesh, with a search for the band edges): 16 min on 16 vCPUs (AMD EPYC).", "r²SCAN+SOC single point with independent-particle optics (33 atoms, 4×4×4 k-mesh, 8×8×8 k-mesh for the optics, 220 empty bands): 47 min on 16 vCPUs (AMD EPYC).", "r²SCAN single point with independent-particle optics (33 atoms, 4×4×4 k-mesh, 8×8×8 k-mesh for the optics, 110 empty bands): 3.4 min on 16 vCPUs (AMD EPYC).", "r²SCAN single point with independent-particle optics (33 atoms, 32 k-points, 110 empty bands): 13 min on 4 vCPUs (AMD EPYC).", "Together these used 19 vCPU-hours."]}}